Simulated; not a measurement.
{"formula": "Hf3FeRu4", "space_group": "P4/mmm", "property": "orbital make-up of the electronic states", "method": {"name": "r²SCAN, with Löwdin's projections of the states", "program": "our DFT code", "known_error": "In our tests on 61 crystals, our DFT code and VASP agreed within 0.05 eV on a centre and 1 point on a share nine times in ten, but another choice of orbitals often changes a share by 10 to 60% of itself, and typically moves a centre by 0.1 eV, or by 0.3 for an early metal's d and 0.7 for a metal's p."}, "notes": ["Our DFT code projects the states on free atoms' orbitals, made orthogonal by Löwdin's method, and our own script averages over energy, so counts and shares are approximate.", "A shell's centre is the mean energy of the middle 80% of its filled states, over all its element's atoms, and its marks are the means around their 10% and 90% points. Its count includes its share of the bonds, so a formally empty shell has one too.", "Energies are from the Fermi level, and states are counted down to −12 eV, or −17 for Hf 5d. A shell may have gaps between its marks, so its centre is a mean and needn't be a level. Weight in a distant band can pull a mark far out, and the centre too.", "Densities of states are of both spins, and are converged to about 5%, except beside narrow peaks and in dips. Those at the Fermi level are averaged over about 0.1 eV, so beside a steep edge they take in its tail.", "The rest of the states lies in shells that aren't named, such as most elements' outer s, or in no orbital, as between the atoms. Most metals' empty p shells aren't projected on, so their neighbours' counts and shares take in part of that weight.", "These states are calculated without spin–orbit coupling, which would split Hf 5d.", "The remaining notes are on the crystal's structure and ground state.", "r²SCAN puts the magnetic metals Cr, Fe and Co too low in energy beside many of their compounds, so one that has been made can seem unstable, most of all where that element is among its competing phases.", "r²SCAN can give a metal moments that are too large, or that the real one lacks, and can choose the wrong order."], "caution": "The crystal's structure or ground state is in some doubt; see the notes after the results.", "values": {"filled_shells": {"Hf 5d": {"electrons_per_atom": 2.9, "centre_eV": -2.79, "lower_mark_eV": -4.6, "upper_mark_eV": -0.9}, "Fe 3d": {"electrons_per_atom": 6.4, "centre_eV": -3.68, "lower_mark_eV": -5.1, "upper_mark_eV": -1.3}, "Ru 4d": {"electrons_per_atom": 7.4, "centre_eV": -2.48, "lower_mark_eV": -4.3, "upper_mark_eV": -1.0}}, "states_at_the_fermi_level_per_eV_per_atom": 0.25, "mean_states_per_eV_per_atom_in_ranges_from_the_fermi_level": {"−1.5 to 0 eV": 0.86, "−0.3 to 0 eV": 0.32, "0 to 0.3 eV": 0.22, "0 to 1.5 eV": 0.62}, "shares_at_the_fermi_level_percent": {"Ru 4d": 40, "Hf 5d": 24, "Fe 3d": 9, "the rest": 27}, "states_at_the_fermi_level_per_eV_per_atom_of_its_element": {"Hf 5d": 0.16, "Fe 3d": 0.18, "Ru 4d": 0.2}}, "structure": {"cell": {"a": 3.193, "c": 12.546}, "sites": [["Hf", "1a", 0, 0, 0], ["Hf", "2g", 0, 0, 0.2612], ["Fe", "1b", 0, 0, 0.5], ["Ru", "2h", 0.5, 0.5, 0.1286], ["Ru", "2h", 0.5, 0.5, 0.3861]], "relaxed_in": "r²SCAN", "starting_structure": "a calculated one from the Alexandria database"}, "ground_state": {"method": "r²SCAN", "program": "our DFT code", "energy_above_hull_meV_per_atom": 36, "magnetic_order": "ferromagnetic", "kind_of_order_is_decided_in_this_method": false}, "notes_on_the_results": {"notes": ["Within 1.5 eV of the Fermi level the density of states, per eV and atom and averaged over about 0.1 eV, is highest (1.42) at the lower end of that range. Within 1.5 eV of the Fermi level it is lowest (0.18) at +0.30 eV.", "The remaining notes are on the crystal's structure and ground state.", "The magnetic order is undecided, since the lowest states are too close to rank with confidence."]}, "run_times": {"this_property": ["Our DFT code, r²SCAN single point with density of states (8 atoms, 363 k-points, 2,646-point k-mesh for the density of states, spin-polarised): 27 s on 16 vCPUs (AMD EPYC)."]}}